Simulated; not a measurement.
{"material": "amorphous Sn₉Te₇₄S₁₇", "nominal_atomic_percent": {"S": 17.0, "Sn": 9.0, "Te": 74.0}, "how_its_cells_were_made": "A learned potential (a NEP) cooled 6 melts of about 100 atoms (starting temperature 1200 K) at 0.7 K/ps, under 0.3 GPa, and another, PET-MAD, annealed them. VASP, in r²SCAN+rVV10 without spin, then relaxed each glass's atoms and volume at 0 K. The melts were cooled under a load, which was chosen to bring six trial glasses near their measured densities. So fast a quench leaves more disorder than a real glass has, and the composition may really crystallise or unmix.", "cell": "Number 2 of 6. One cell's values scatter about the glass's.", "atoms_in_the_cell": {"S": 17, "Sn": 9, "Te": 74}, "structure": {"method": "A learned potential's quench, last relaxed in r²SCAN+rVV10 by our DFT code.", "cubic_cell_side_angstrom": 14.971, "positions_angstrom": {"S": [[5.78, 10.84, 1.1], [6.05, 5.23, 4.09], [7.18, 7.42, 1.42], [4.73, 4.29, 0.85], [4.0, 7.6, 14.82], [9.44, 10.1, 1.81], [5.08, 11.83, 8.15], [8.28, 8.17, 4.67], [12.63, 14.41, 14.38], [1.42, 8.59, 11.77], [9.3, 10.37, 7.3], [14.4, 3.68, 2.53], [8.27, 4.02, 1.7], [8.05, 8.94, 13.34], [12.87, 10.19, 3.5], [9.51, 5.75, 13.76], [10.63, 6.8, 2.37]], "Sn": [[7.14, 9.65, 2.87], [9.55, 7.92, 0.19], [5.91, 9.05, 14.47], [4.67, 6.43, 2.1], [6.75, 10.22, 7.23], [6.08, 3.04, 2.67], [1.81, 3.77, 1.26], [8.41, 5.92, 3.39], [10.62, 8.97, 3.8]], "Te": [[9.99, 11.52, 5.32], [6.14, 5.3, 11.4], [2.04, 5.97, 3.18], [6.83, 2.32, 6.54], [14.71, 8.67, 3.45], [4.16, 2.98, 12.27], [12.06, 5.09, 9.0], [3.98, 14.14, 2.26], [9.54, 5.42, 10.05], [12.2, 4.19, 4.57], [3.01, 1.0, 13.93], [7.18, 14.12, 2.15], [0.32, 12.54, 1.23], [1.14, 3.21, 6.56], [12.42, 12.14, 0.23], [13.54, 1.04, 6.75], [3.56, 7.05, 11.42], [2.16, 12.37, 10.33], [0.65, 0.84, 3.69], [0.68, 4.39, 9.11], [9.22, 11.39, 11.49], [12.61, 10.18, 7.74], [10.54, 1.87, 12.12], [5.08, 3.83, 7.99], [12.35, 8.58, 14.73], [1.15, 4.87, 12.29], [13.3, 12.16, 10.09], [13.37, 6.11, 0.77], [5.14, 8.0, 6.33], [4.45, 8.86, 3.81], [7.85, 13.74, 8.43], [7.09, 8.68, 9.65], [6.5, 1.69, 11.34], [3.51, 1.45, 3.82], [2.81, 6.36, 8.86], [0.97, 6.36, 14.76], [9.83, 14.66, 6.67], [5.76, 14.78, 6.9], [5.04, 10.59, 12.17], [1.31, 9.87, 5.73], [11.38, 7.79, 6.43], [13.65, 6.38, 5.7], [3.43, 4.63, 5.84], [12.5, 1.19, 9.38], [1.16, 14.28, 12.58], [12.03, 3.9, 13.29], [9.52, 12.22, 14.15], [9.63, 4.52, 5.57], [0.95, 1.22, 10.51], [10.05, 1.98, 8.26], [10.01, 13.91, 2.57], [7.27, 4.94, 14.0], [12.86, 10.21, 12.07], [10.82, 2.79, 1.42], [6.94, 12.0, 4.64], [0.01, 13.7, 7.22], [13.42, 1.64, 1.57], [0.43, 13.11, 4.16], [3.04, 10.48, 8.31], [13.32, 7.1, 10.48], [5.49, 14.17, 11.05], [14.93, 8.75, 8.04], [14.6, 2.77, 13.29], [2.29, 14.84, 8.43], [10.95, 8.51, 10.89], [9.97, 1.48, 3.83], [6.99, 0.72, 14.71], [5.91, 13.13, 13.67], [1.25, 9.97, 1.27], [10.73, 13.34, 10.26], [8.13, 6.69, 8.02], [10.16, 0.22, 14.54], [2.23, 10.59, 12.72], [4.07, 12.35, 4.38]]}}, "density": {"method": "The volume that VASP's r²SCAN+rVV10 gave after the learned potential's quench.", "known_error": "It was about 4% under the measured density in 32 chalcogenide glasses and films.", "g_per_cm3": 5.47}, "thermal_conductivity": {"method": "Calculated by the harmonic theory of Allen and Feldman, in r²SCAN+rVV10 without spin, by our plane-wave PAW DFT code. That relaxed the cell's atoms again at its volume, to 0.003 eV/Å, and found its force constants by perturbation theory, at 300 eV and Γ. They were interpolated to 4×4×4 wavevectors. The long-ranged forces of the Born charges are left out in this cell, and the levels there are smeared by 0.05 eV. A mode's diffusivity sums its couplings to the others by the heat flux, and we gave that sum's delta function a Gaussian's standard deviation of 0.29 meV, which is four spacings of the lower half of the modes. The modes have Bose–Einstein statistics, and the structure is frozen at every temperature. Anharmonicity, the long free paths of sound waves, any electrons' heat and a film's interfaces are left out.", "known_error": "It usually reads low, and it failed its check on changes. For about 35 chalcogenide glasses and films at room temperature, it gave a median of about 0.75 of the measured value, and 0.6 to 1.15 for eight in ten. Most bulk selenides read about 0.7, as did Ge₂Sb₂Te₅, the best-measured film, while one laboratory's films and two Te-rich glasses mostly read high. It followed the changes among bulk Ge–Ga–Se glasses, but among like tellurides it did worse than assuming none. Other temperatures are unchecked, and many such glasses soften or crystallise below 600 K.", "at_300_k_w_per_m_k": 0.141, "along_x_y_and_z_at_300_k_w_per_m_k": [0.153, 0.145, 0.126], "by_temperature_w_per_m_k": {"100 K": 0.132, "150 K": 0.138, "200 K": 0.14, "250 K": 0.141, "300 K": 0.141, "400 K": 0.142, "500 K": 0.142, "600 K": 0.142}, "notes_on_the_results": {"cautions": ["Its response to a field was very uneven, or off by over 10% by the program's estimate, so it was run again without the field."]}}, "run_times": ["r²SCAN+rVV10 relaxation, perturbation theory with a field and Allen–Feldman sums in our DFT code (100 atoms): 2,855 s on 16 vCPUs (AMD EPYC).", "r²SCAN+rVV10 relaxation, perturbation theory and Allen–Feldman sums in our DFT code (100 atoms): 2,941 s on 16 vCPUs (AMD EPYC)."]}